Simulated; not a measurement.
{"formula": "Ta4GaSi", "space_group": "P4/mcc", "property": "electric field gradients and quadrupole couplings", "method": {"name": "r²SCAN", "program": "dft", "known_error": "In our tests on 74 crystals, 83 quadrupole couplings of various elements lay typically 10% from the measured ones, and within 25% four times in five, though small ones can be far off."}, "notes": ["The gradients are for atoms at rest. Vzz is the tensor's principal value of largest size. A coupling is the size of eQVzz/h, for the isotope's tabulated quadrupole moment Q (Stone, IAEA, INDC(NDS)-0833, 2021).", "Spin–orbit coupling is left out, which can move the gradients at and beside Ta. In our tests it moved some heavy elements' by next to nothing, and Bi's in Bi₂Se₃ by over half."], "caution": "Some of these results are doubtful; see the notes after them.", "values": {"sites": {"Ta": {"Vzz_1e21_V_per_m2": 10.3, "asymmetry": 0.47, "isotope": "181Ta", "quadrupole_coupling_size_MHz": 793, "highest_NQR_line_MHz": 166}, "Ga": {"Vzz_1e21_V_per_m2": 6.83, "asymmetry": 0.0, "Vzz_axis": "along c (towards a neighbouring Ga)", "isotope": "69Ga", "quadrupole_coupling_size_MHz": 28.2, "highest_NQR_line_MHz": 14.1}, "Si": {"Vzz_1e21_V_per_m2": 4.21, "asymmetry": 0.0}}}, "structure": {"cell": {"a": 6.221, "c": 5.08}, "sites": [["Ta", "8m", 0.1664, 0.3461, 0], ["Ga", "2a", 0, 0, 0.25], ["Si", "2c", 0.5, 0.5, 0.25]], "relaxed_in": "r²SCAN", "starting_structure": "a calculated one, made by putting other elements into a structure from the Materials Project or the Crystallography Open Database and relaxing it with the learned potential PET-OMat"}, "ground_state": {"method": "r²SCAN", "program": "dft", "energy_above_hull_meV_per_atom": 10, "magnetic_order": "none"}, "notes_on_the_results": {"notes": ["By Löwdin's projections, Ga's p orbital along the axis of Vzz holds 0.75 electrons, and the two across it 0.97 each on average. These counts move charge from anions to cations, so they compare only between sites with like neighbours, and to about 0.03 electron. In our tests such counts followed large changes of a gradient, but not always those of about 10%.", "At Ta and Si, a coarser mesh of k-points may change the gradient by up to a quarter, or by 0.04 × 10²¹ V/m² where it is small."]}, "run_times": {"this_property": ["r²SCAN single point with electric field gradients (12 atoms, 900 k-points): 9 s on 16 vCPUs (AMD EPYC).", "r²SCAN single point with electric field gradients (12 atoms, 432 k-points): 18 s on 4 vCPUs (AMD EPYC).", "r²SCAN single point (12 atoms, 432 k-points): 26 s on 4 vCPUs (AMD EPYC).", "Together these used 5.3 vCPU-minutes."]}}